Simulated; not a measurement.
{"formula": "SrSc2F8", "space_group": "C2/m", "property": "point defect", "of": {"defect": "Li on Sr's site"}, "method": {"name": "r²SCAN supercell at one k-point, searched from several starting structures in PBEsol, corrected for its size, and set against HSE06's band edges", "program": "VASP 6.6.1, with our DFT code for the band edges and the permittivity, and pydefect 0.10.1 for the correction", "known_error": "Twenty-four acceptors' levels were 0.26 eV from measured ones on average, and mostly too deep, and localised holes were up to 0.8 eV too deep; formation energies were 0.5 eV off for Schottky and Frenkel pairs, nearly all in halides, and a like calculation of neutral oxygen vacancies was 0.8 eV off."}, "notes": ["Charges from +1 to −1 were calculated, in a supercell of 66 atoms whose images lie 9.5 Å apart. There, at one mean-value k-point, away from Γ, VASP relaxed ten defect structures with PBEsol, and then, with r²SCAN, the best at each charge that the defect held. A relaxation stops, often at its first step in the second functional, once it is predicted to gain under 4 meV more in the first or 8 meV in the second, and that gain is counted. One that runs out of steps may have up to 50 meV left. The size correction (after Kumagai and Oba) uses a static permittivity of 10.9 to 13.7 by axis.", "The remaining notes are on the crystal's structure and ground state.", "The gap of a halide in r²SCAN is typically 25 to 35% too narrow, by our tests."], "caution": "Some of these results are doubtful; see the notes after them.", "values": {"host_band_gap_eV": 8.1, "stable_charges": [0, -1], "further_charges_may_be_stable": true, "transition_levels": [{"charges": "0/-1", "above_valence_band_eV": 2.68, "below_conduction_band_eV": 5.42, "kind": "hole localised at the defect"}], "formation_energy_with_fermi_level_at_valence_band_top_eV": {"0": 1.1, "-1": 3.78}, "formation_energy_with_fermi_level_in_mid_gap_eV": -0.27, "growth_for_these_energies": {"favours_the_defect": "most", "chemical_potentials_from_elements_at_0_K_eV": {"Li": -5.31, "Sr": -10.68}, "in_equilibrium_with": ["the phases into which the crystal would decompose, in its place", "F₂ gas at 1000 K and 1 bar", "solid ScF₃ from the Materials Project", "solid Sr₂ScF₇ from the Materials Project", "solid LiScF₄ from the Materials Project"]}, "unpaired_electrons": {"0": 1, "-1": 0}, "capture_of_a_carrier": {"charge_before": 0, "captures": "electron", "zero_phonon_line_eV": 5.42, "relaxation_energy_eV": 3.19, "mean_phonon_energy_meV": null, "huang_rhys_factor": null, "classical_barrier_to_nonradiative_capture_eV": null, "emission_peak_if_radiative_eV": 2.24, "emission_width_at_300_K_eV": 1.0}}, "structure": {"cell": {"a": 6.547, "b": 9.784, "c": 4.026, "beta": 100.07}, "sites": [["Sr", "2a", 0, 0, 0], ["Sc", "4h", 0, 0.3237, 0.5], ["F", "4g", 0, 0.2593, 0], ["F", "4i", 0.3928, 0, 0.2216], ["F", "8j", 0.1894, 0.1388, 0.5674]], "relaxed_in": "r²SCAN", "starting_structure": "a calculated one from the Alexandria database"}, "ground_state": {"method": "r²SCAN", "program": "our DFT code", "energy_above_hull_meV_per_atom": 13, "magnetic_order": "none"}, "notes_on_the_results": {"notes": ["Aligned by the mean electrostatic potential, HSE06's valence-band top lies 1.06 eV below r²SCAN's, and its conduction-band bottom 0.77 eV above r²SCAN's, whose gap is 6.28 eV with the supercell's settings. Unless it is said below, a deep level stays put while those edges move, so its depth changes by that edge's shift.", "At the level (0/−1) the hole is localised on a single F (one with 2 Sc neighbours). Its energy is taken from the orbital that it empties, in the distorted cell with that orbital filled, since r²SCAN would spread it out, and moves with the valence-band top from r²SCAN to HSE06. It isn't known whether the defect can turn positive, since no starting structure put a second hole into the first one's distortion.", "At a charge of −1, it has 7 F at 2.08 to 2.69 Å, where Sr had 12 F at 2.54 to 2.76 Å (of which 5 F are now 2.93 to 3.69 Å away), and lies 1.0 Å off the site. At a charge of 0 the defect has the localised hole. 93% of its orbital is on one F. The F's 2 bonds to Sc, of 2.07 Å, lengthen by between 1.19 and 1.26 Å. The angle between those two bonds closes from 111° to 73°.", "These energies put the crystal 13 meV per atom above its competing phases of other formulas, which is within the functional's error, so it is taken as level with them, which narrows the chemical potentials' range or fixes them.", "At a charge of 0 the defect can capture an electron from the conduction-band bottom, which frees 5.42 eV. The atoms then rearrange, by 9.7 amu^½ Å in mass-weighted distance, and give 3.19 eV to phonons, so the emission peaks at 2.24 eV. Of that relaxation, 0.75 eV is the correction for the cell's size, mostly for the ions' polarisation beyond it. The motion and its forces are only those within the cell. An atom moves by 1.5 Å or more, so that distance is too long if a like site lies nearer. By the forces that set off that motion, the phonons' mean energy is 29 meV, and so the Huang–Rhys factor is 112. That makes the band 0.71 eV wide at half its height in the cold, and 1.00 eV at 300 K. The two states' parabolas cross 0.39 eV up, which is the classical barrier to capture without light. Any error in HSE06's gap passes into these energies. One pair of parabolas doesn't describe so long a move, so the phonons' energy, the Huang–Rhys factor and the barrier can't be trusted. The electron is taken from its band's edge, though by this method it first traps itself in this crystal, by 1.24 eV, which would lower the zero-phonon line by as much. In our tests in GaN, this method's emission peaks were 0.15 to 0.9 eV too low.", "By this method a hole also traps itself in the perfect crystal, by 1.87 eV, so no more than the rest of its depth binds it to the defect.", "With the Fermi level at the valence-band top, the formation energy is 2.26 eV at a charge of +1. By these runs that charge is never stable, and in a larger cell the defect may not keep it.", "F₂ is taken as no richer than at 1000 K and 1 bar, and all else is at 0 K. With the Fermi level less than 4.33 eV below the conduction-band bottom its energy is below zero, so it would form until it had pushed the Fermi level back.", "Only the nearest neighbours are listed, so longer bonds may be left out. HSE06 often makes so wide a gap too narrow, by a few tenths of an eV or, in the widest, by over 2 eV, so levels may lie further from one edge or both than is given, and one just inside the true gap may be missed. The edges' error also passes into the formation energies of charged states, and of those with a shallow or localised carrier."]}, "run_times": {"this_property": ["Our DFT code, r²SCAN single point (11 atoms, 80 k-points): 13 s on 4 vCPUs (Intel Xeon).", "Our DFT code, HSE06 single point with band energies (11 atoms, 45 k-points, bands at 3 k-points): 24 s on 16 vCPUs (AMD EPYC).", "Our DFT code, r²SCAN single point with band energies (11 atoms, 175 k-points, bands at 4 k-points): 20 s on 4 vCPUs (Intel Xeon).", "Our DFT code, r²SCAN DFPT Γ-point phonons, permittivity and Born charges with their ground state (11 atoms, 80 k-points, further k-points of its own for the field's response): 18 s on 16 vCPUs (AMD EPYC).", "pydefect, finite-size charge corrections, 22 runs: 2 to 4 s each on 4 vCPUs (AMD EPYC), summing to 53 s.", "Its runs, timed or not, include those on the perfect crystal, and any on an element, but not those behind its hull of competing phases."]}}